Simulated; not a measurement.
{"formula": "YMg2Pt2", "space_group": "Cmc2_1", "property": "plasma frequency and Fermi velocity", "method": {"name": "r²SCAN", "program": "The DFT code and BoltzTraP2 26.3.1", "known_error": "In our tests on 28 metals, its plasma frequencies missed the measured ones by 13% in the median and were mostly too high, most of all in the magnets Fe and FeSn, at 1.7 and 2.6 times the measured."}, "notes": ["BoltzTraP2 interpolated the bands from 1224 irreducible k-points. The sums over the Fermi surface are at 300 K, without spin–orbit coupling. The plasma frequency is Drude's, unscreened. All electrons are taken to have one mean free path λ, which isn't calculated. Correlations that make electrons heavier are left out."], "structure": {"cell": {"a": 3.938, "b": 12.676, "c": 8.08}, "sites": [["Y", "4a", 0, 0.0935, 0], ["Mg", "4a", 0, 0.1809, 0.3888], ["Mg", "4a", 0, 0.3765, 0.1463], ["Pt", "4a", 0, 0.2648, 0.6838], ["Pt", "4a", 0, 0.4596, 0.8362]], "relaxed_in": "r²SCAN", "starting_structure": "a calculated one from the Alexandria database"}, "values": {"plasma_frequency_eV": 3.76, "rms_fermi_velocity_1e5_m_per_s": 5.0, "resistivity_times_mean_free_path_1e-16_ohm_m2": 18.3, "lowest_plasma_frequency_eV": 3.63, "highest_plasma_frequency_eV": 3.96, "resistivity_times_mean_free_path_along_best_axis_1e-16_ohm_m2": 16.6, "resistivity_times_mean_free_path_along_worst_axis_1e-16_ohm_m2": 21.2}, "ground_state": {"method": "r²SCAN", "program": "dft", "energy_above_hull_meV_per_atom": 71, "magnetic_order": "none"}, "notes_on_the_results": {"notes": ["The plasma frequency is 3.96 eV along a, 3.69 along b and 3.63 along c, with a root mean square of 3.76. On their own k-mesh, these sums have 0.44 states per eV and atom at the Fermi level.", "The resistivity times λ is 16.6 × 10⁻¹⁶ Ω m² along a, 17.7 along c and 21.2 along b, with a harmonic mean of 18.3."]}, "run_times": {"this_property": ["r²SCAN single point with band energies, 7 runs (10 atoms, 240 k-points): from 18 s (bands at 81 k-points) to 75 s (bands at 1,224 k-points) on 16 vCPUs (Intel Xeon), summing to 5.4 min.", "BoltzTraP2, band interpolation and Boltzmann transport, 4 runs (10 atoms, 7 bands): from 5 s (81 irreducible k-points) to 12 s (1,224 irreducible k-points) on 4 vCPUs (AMD EPYC), summing to 29 s.", "Together these used 89 vCPU-minutes."]}}